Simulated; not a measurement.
{"formula": "Mn3Ni5", "space_group": "Cmmm", "property": "Raman spectrum", "method": {"name": "harmonic modes at Γ, from force constants by displacements in r²SCAN", "program": "The DFT code, with our own scripts for the modes and their symmetries", "known_error": "In our tests on 8 metals, half of 23 measured Raman lines were met within 2.1%, but three were 13 to 15% off."}, "notes": ["The lines' areas aren't calculated.", "Scattering by magnons is left out.", "The k-points can move a metal's low modes far: in our tests a denser mesh raised one by half in one metal, and made a large imaginary one real in another.", "The remaining notes are on the crystal's structure and ground state.", "r²SCAN can give a metal moments that are too large, or that the real one lacks, and can choose the wrong order.", "r²SCAN's large moments on Mn made several metals' volumes over 5% too large in our tests."], "caution": "Some of these results are doubtful; see the notes after them.", "structure": {"cell": {"a": 7.121, "b": 7.219, "c": 3.577}, "sites": [["Mn", "2a", 0, 0, 0], ["Mn", "4j", 0, 0.2573, 0.5], ["Ni", "2b", 0.5, 0, 0], ["Ni", "4e", 0.25, 0.25, 0], ["Ni", "4h", 0.2513, 0, 0.5]], "relaxed_in": "r²SCAN", "starting_structure": "a calculated one from the Alexandria database"}, "values": {"lines_allowed_by_symmetry": 6, "strongest_line_cm-1": null, "strongest_line_percent_of_area": null, "strongest_line_efficiency_1e-9_per_cm_per_sr": null, "total_efficiency_1e-9_per_cm_per_sr": null, "lines": [{"frequency_cm-1": 152, "symmetry": "B1g", "kinetic_energy_and_motion": "Ni 56%, Mn 44%"}, {"frequency_cm-1": 161, "symmetry": "Ag", "kinetic_energy_and_motion": "Ni 55%, Mn 45%"}, {"frequency_cm-1": 208, "symmetry": "B2g", "kinetic_energy_and_motion": "Ni 100%"}, {"frequency_cm-1": 232, "symmetry": "B3g", "kinetic_energy_and_motion": "Mn 100%"}, {"frequency_cm-1": 262, "symmetry": "Ag", "kinetic_energy_and_motion": "Mn 55%, Ni 45%"}, {"frequency_cm-1": 263, "symmetry": "B1g", "kinetic_energy_and_motion": "Mn 56%, Ni 44%"}], "optical_modes_by_where_symmetry_allows_them": {"Raman": "2Ag + 2B1g + B2g + B3g", "infrared": "4B1u + 5B2u + 5B3u", "neither Raman nor infrared": "Au"}}, "ground_state": {"method": "r²SCAN", "program": "dft", "energy_above_hull_meV_per_atom": 29, "magnetic_order": "ferrimagnetic"}, "notes_on_the_results": {"notes": ["In r²SCAN the crystal has no gap, so any laser would be in resonance.", "A separate calculation of its harmonic spectrum, by frozen waves, found no imaginary mode at its own wavevectors."]}, "run_times": {"this_property": ["r²SCAN finite-difference Γ-point phonons with their ground state (8 atoms, 1,008 k-points, spin-polarised): 33 min on 16 vCPUs (Intel Xeon)."]}}